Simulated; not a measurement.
{"material": "amorphous Si₅₁Li₃₄Ge₁₅ oxide", "nominal_atomic_percent": {"Ge": 6.02, "Li": 13.65, "O": 59.84, "Si": 20.48}, "how_its_cells_were_made": "The learned potential PET-MAD-S 1.6 cooled 6 melts of about 102 atoms (starting temperature 4000 to 4400 K) at 110 to 120 K/ps, with its pressure corrected to DFT's, to 45% of their starting temperature, and then to 300 K in a few ps. VASP, in r²SCAN+rVV10 without spin, then relaxed each glass's atoms and volume at 0 K. Springs kept the hot anions from pairing. So fast a quench leaves more disorder than a real glass has, and the composition may really crystallise or unmix.", "cell": "Number 3 of 6. One cell's values scatter about the glass's.", "atoms_in_the_cell": {"Ge": 6, "Li": 14, "O": 61, "Si": 21}, "structure": {"method": "A learned potential's quench, last relaxed in r²SCAN+rVV10 by our DFT code.", "cubic_cell_side_angstrom": 10.769, "positions_angstrom": {"Ge": [[7.51, 2.26, 4.27], [9.07, 5.11, 0.42], [1.6, 2.96, 3.74], [10.77, 7.74, 10.29], [1.0, 2.93, 7.09], [6.04, 1.8, 9.52]], "Li": [[0.66, 10.68, 8.81], [1.27, 2.77, 0.47], [7.67, 7.37, 9.78], [4.04, 7.91, 3.38], [2.79, 5.22, 1.34], [0.95, 7.94, 7.84], [9.73, 3.9, 5.74], [7.63, 1.43, 1.12], [9.19, 9.36, 8.1], [9.36, 1.02, 6.59], [9.18, 3.04, 8.84], [9.63, 8.01, 2.01], [6.85, 8.66, 2.98], [0.88, 6.61, 2.4]], "O": [[4.87, 7.06, 10.4], [2.49, 2.08, 7.34], [0.68, 8.09, 1.05], [4.9, 1.4, 5.89], [2.6, 8.8, 10.42], [7.1, 5.72, 4.2], [1.36, 5.87, 4.54], [3.51, 3.79, 5.3], [4.96, 9.53, 9.29], [4.24, 8.83, 1.54], [6.34, 0.83, 8.04], [0.19, 8.03, 6.03], [0.8, 6.56, 9.24], [8.8, 3.14, 1.2], [6.04, 6.98, 2.09], [2.73, 10.64, 8.56], [7.95, 0.98, 3.15], [6.27, 2.58, 0.4], [8.84, 3.4, 3.98], [3.79, 5.84, 8.38], [10.08, 2.57, 7.29], [4.39, 5.88, 3.85], [5.64, 8.27, 4.33], [10.53, 7.66, 3.52], [0.3, 3.0, 2.54], [3.17, 6.31, 5.93], [7.83, 4.85, 6.64], [0.81, 3.17, 5.3], [1.23, 10.11, 4.77], [5.24, 7.62, 6.92], [7.58, 1.5, 5.86], [7.33, 5.15, 0.2], [4.82, 4.55, 10.55], [5.47, 3.78, 6.91], [1.5, 1.75, 9.75], [1.18, 4.43, 7.98], [2.95, 8.22, 7.89], [2.18, 1.35, 3.39], [5.87, 4.44, 2.23], [5.99, 3.1, 4.36], [9.62, 5.87, 5.29], [10.62, 9.01, 9.17], [9.25, 6.9, 0.02], [6.64, 8.71, 0.35], [4.28, 1.93, 9.38], [7.2, 3.15, 8.75], [1.65, 4.55, 0.01], [10.54, 10.42, 7.06], [2.1, 9.77, 2.27], [6.32, 5.64, 8.62], [2.68, 7.01, 1.98], [8.44, 9.34, 2.43], [7.63, 7.54, 6.0], [9.74, 5.24, 2.09], [6.42, 9.91, 6.14], [9.35, 10.11, 4.86], [7.57, 8.98, 8.78], [9.99, 4.47, 9.79], [2.56, 4.3, 3.17], [6.81, 0.39, 10.37], [10.55, 0.26, 2.76]], "Si": [[6.72, 4.33, 7.73], [2.8, 1.48, 8.85], [1.32, 10.73, 3.26], [3.79, 6.98, 7.21], [9.1, 10.47, 3.28], [3.38, 9.27, 9.1], [2.99, 5.29, 4.59], [4.93, 5.75, 9.48], [6.13, 4.15, 0.68], [0.1, 6.88, 4.82], [6.53, 9.66, 9.75], [5.36, 7.9, 0.92], [5.83, 5.76, 3.17], [10.73, 9.66, 5.68], [2.46, 8.47, 1.29], [6.24, 0.68, 6.48], [4.88, 3.01, 5.61], [6.18, 8.34, 5.81], [9.59, 3.64, 2.5], [0.83, 4.94, 9.48], [8.01, 6.05, 5.51]]}}, "density": {"method": "The volume that VASP's r²SCAN+rVV10 gave after the learned potential's quench.", "known_error": "It was 4% from the measured density (root mean square) in 45 oxide glasses and dense films.", "g_per_cm3": 2.79}, "thermal_conductivity": {"method": "Calculated by the harmonic theory of Allen and Feldman, in r²SCAN+rVV10 without spin, by our plane-wave PAW DFT code. That relaxed the cell's atoms again at its volume, to 0.003 eV/Å, and found its force constants by perturbation theory, at 500 eV and Γ. They were interpolated to 4×4×4 wavevectors, with the long-ranged forces of the Born charges. A mode's diffusivity sums its couplings to the others by the heat flux, and we gave that sum's delta function a Gaussian's standard deviation of 1.4 meV, which is four spacings of the lower half of the modes. The modes have Bose–Einstein statistics, and the structure is frozen at every temperature. Anharmonicity, the long free paths of sound waves, any electrons' heat and a film's interfaces are left out.", "known_error": "It usually reads low, and it failed its check on films. For about 55 bulk oxide glasses at room temperature, it gave a median 0.8 of the measured value, and 0.65 to 1.1 for eight in ten. About a quarter of those were measured as diffusivities, which we multiplied by our own heat capacities. For 19 oxide and nitride films the median was 0.8 too, but that range was 0.5 to 1.6, and it predicted the changes between one laboratory's films no better than assuming none. In–Zn and In–Ga–Zn oxides read 0.45 to 0.75, and no oxide of Hf or Zr could be checked. Other temperatures are nearly unchecked, and the cold values can be much lower still, as Si₃N₄'s was at 100 K.", "at_300_k_w_per_m_k": 0.905, "along_x_y_and_z_at_300_k_w_per_m_k": [0.79, 1.01, 0.919], "by_temperature_w_per_m_k": {"100 K": 0.432, "150 K": 0.615, "200 K": 0.745, "250 K": 0.837, "300 K": 0.905, "400 K": 0.996, "500 K": 1.05, "600 K": 1.09}}, "dielectric_response": {"method": "Perturbation theory in r²SCAN+rVV10 by our DFT code, on a shifted 2×2×2 mesh, with the ions' part from the harmonic modes at Γ. One soft mode can dominate that part in a cell.", "known_error": "These weren't themselves checked against measurements. In 356 oxide cells both constants were a median 2% above those of a method in VASP, whose static constant erred by about 25% against measured oxides. That one was 1.6 to 1.8 times too high for five of nine films with much La or Zr, and only 0.4 to 0.6 of the four highest measured constants, those of Nb₂O₅, SrTa₂O₆, LaLuO₃ and a bismuth borate.", "electronic_dielectric_constant": 2.51, "static_dielectric_constant": 6.21, "mean_born_charges_e": {"Ge": 3.28, "Li": 1.06, "O": -1.68, "Si": 3.23}}, "run_times": ["r²SCAN+rVV10 relaxation, perturbation theory with a field and Allen–Feldman sums in our DFT code (102 atoms): 470 s on 16 vCPUs (AMD EPYC)."]}